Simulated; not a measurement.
{"material": "amorphous Sn₅₇Ga₂₀In₁₇Zn₆ oxide", "family": "amorphous oxide semiconductors", "design": {"base": "Sn", "second": "Zn", "second_percent": 6, "third": "Ga", "third_percent": 20, "fourth": "In", "fourth_percent": 17}, "nominal_atomic_percent": {"Ga": 7.26, "In": 6.17, "O": 63.7, "Sn": 20.69, "Zn": 2.18}, "method": "One cell of this glass, which learned potentials quenched from the melt and DFT then relaxed. One cell's values scatter about the glass's. Springs kept the hot anions from pairing. So fast a quench leaves more disorder than a real glass has, and the composition may really crystallise or unmix. VASP then calculated the cells in r²SCAN+rVV10 at one k-point, without spin. A cell counts as relaxed if no force is over 0.15 eV/Å. A learned potential proposes how the ions follow a strain or a field, and directions in which it slides are pinned. That can leave one cell's modulus a fifth too high. The moduli are Voigt's averages, an upper bound. Neighbours are counted within 1.32 times the cation's usual distance to its three nearest anions, and their means are over the cations. The mean bond length averages each kind of bond's median. The formation energy is from the elements' crystals and molecules, whose runs had their own cutoff and k-meshes, with no correction. The electrons' responses are plain r²SCAN's. The spectrum is of independent electrons on a finer mesh, with the empty bands raised by HSE06's shift. Tauc's line is fitted where α is 30,000 to 200,000 per cm, and no gap is given where it ends well below the cells' lowest transitions. The index is at 633 nm, from ε∞ in a finite field, with that spectrum's dispersion.", "check_against_measurements": {"summary": "Against measurements on dense films and bulk glasses of oxides and oxynitrides, this method's mean error, and its root-mean-square error in a change, were: density 1% low and 5% (45 cases); Young's modulus 18% low and 21% (29 cases); index 1% high and 3% (34 cases); dielectric constant κ 3% low and 37% (76 cases); Tauc gap 13% low and 23% (31 cases, and 1 with no value). Over amorphous materials of all sorts, they were 1% high and 2% for 50 bond lengths, and 1% high and 13% for 53 coordination numbers. No formation energy or thermal conductivity was compared.", "properties": {"density": {"bar": "met", "least_change_taken_as_resolved": "12%"}, "Young's modulus": {"bar": "missed, with an error in a change of 21% (23% among films), against a bar of 11% and 64% for predicting no change", "least_change_taken_as_resolved": "26%"}, "refractive index": {"bar": "missed, with an error in a change of 4.1% among films, against a bar of 3.5% and 19% for predicting no change", "least_change_taken_as_resolved": "7%"}, "dielectric constant κ": {"bar": "missed, with an error in a change of 37% (45% among films), against a bar of 15% and 90% for predicting no change", "least_change_taken_as_resolved": "57%"}, "mean bond length": {"bar": "missed, with an error in a change of 2.7% among films, against a bar of 2% and 22% for predicting no change", "least_change_taken_as_resolved": "4%"}, "mean coordination number": {"bar": "missed, with an error in a change of 13% (15% among films), against a bar of 10% and 69% for predicting no change", "least_change_taken_as_resolved": "17%"}}}, "atoms_in_the_cell": {"Ga": 8, "In": 6, "O": 65, "Sn": 21, "Zn": 2}, "density_g_per_cm3": 6.443, "youngs_modulus_gpa": 126.908, "mean_coordination": 5.432, "mean_bond_length_angstrom": 2.054, "formation_energy_ev_per_atom": -1.804, "bulk_modulus_gpa": 119.941, "shear_modulus_gpa": 47.938, "failures": [], "structure_from_the_learned_potential": {"cubic_cell_side_angstrom": 10.829, "positions_angstrom": {"Ga": [[4.347, 5.155, 6.531], [10.462, 7.964, 9.307], [0.375, 4.844, 4.638], [4.932, 9.773, 9.437], [8.813, 3.644, 1.831], [7.385, 7.081, 9.323], [3.357, 4.004, 3.859], [10.502, 5.557, 7.713]], "In": [[0.448, 2.264, 0.281], [0.136, 0.488, 7.741], [4.216, 8.648, 6.056], [7.721, 5.788, 6.13], [1.968, 10.237, 10.54], [5.605, 4.764, 0.762]], "O": [[6.074, 4.821, 7.094], [9.225, 6.607, 9.831], [3.0, 7.827, 2.523], [6.28, 10.553, 8.286], [0.707, 5.511, 9.245], [5.017, 2.307, 8.008], [3.885, 9.114, 0.1], [7.519, 2.278, 7.548], [8.389, 8.256, 2.174], [2.413, 9.286, 4.951], [3.304, 10.774, 8.931], [10.631, 9.756, 6.369], [8.91, 10.639, 7.95], [4.646, 6.702, 5.492], [7.084, 4.54, 2.222], [9.713, 5.302, 2.267], [6.289, 10.354, 2.081], [9.906, 6.046, 5.059], [4.284, 3.676, 10.245], [9.133, 10.602, 2.963], [0.631, 6.949, 1.088], [4.354, 10.726, 6.044], [1.826, 1.154, 6.469], [3.117, 6.352, 10.589], [3.226, 3.854, 5.819], [1.833, 5.163, 3.595], [7.044, 10.231, 5.614], [5.494, 7.001, 1.703], [8.913, 4.694, 7.474], [5.302, 2.404, 2.128], [4.565, 8.355, 8.206], [8.005, 3.864, 4.981], [6.696, 8.666, 10.042], [10.422, 7.414, 7.461], [8.736, 8.493, 4.777], [2.925, 2.225, 3.7], [2.237, 2.893, 8.708], [2.386, 7.638, 6.873], [7.688, 7.586, 7.464], [0.06, 3.063, 4.971], [6.808, 3.044, 10.6], [0.42, 0.668, 9.768], [6.49, 5.526, 9.73], [9.519, 9.223, 10.178], [10.605, 2.561, 7.633], [3.863, 4.881, 2.126], [9.191, 1.114, 5.449], [3.445, 5.547, 8.136], [0.728, 9.851, 1.336], [1.382, 8.523, 9.383], [3.435, 10.451, 2.768], [0.397, 7.908, 3.871], [7.921, 2.136, 2.587], [5.749, 1.86, 4.958], [1.037, 0.263, 3.847], [2.543, 1.494, 0.4], [7.386, 6.424, 4.222], [9.568, 3.682, 0.069], [0.942, 4.996, 6.504], [5.148, 4.571, 4.28], [8.287, 0.554, 0.253], [10.464, 2.492, 2.198], [5.261, 0.63, 10.594], [5.548, 8.592, 3.854], [1.427, 4.285, 0.597]], "Sn": [[4.728, 8.96, 1.924], [7.46, 9.616, 3.596], [7.872, 10.237, 9.576], [2.855, 0.55, 4.838], [8.568, 9.27, 6.556], [9.238, 6.967, 3.402], [0.802, 8.146, 5.857], [6.534, 3.162, 3.727], [6.477, 3.65, 8.717], [6.038, 0.971, 6.679], [10.163, 1.3, 3.745], [2.316, 6.085, 1.725], [10.437, 5.467, 0.252], [6.654, 1.377, 1.041], [9.058, 2.873, 6.371], [5.522, 6.486, 3.625], [1.631, 9.294, 2.986], [3.848, 1.757, 9.578], [2.562, 4.592, 9.724], [2.953, 7.414, 8.822], [1.583, 3.1, 6.761]], "Zn": [[3.593, 1.497, 2.013], [9.564, 9.686, 1.263]]}}, "structure_relaxed_by_dft": {"cubic_cell_side_angstrom": 10.817, "positions_angstrom": {"Ga": [[4.337, 5.149, 6.517], [10.462, 7.949, 9.304], [0.358, 4.84, 4.616], [4.941, 9.756, 9.432], [8.808, 3.631, 1.83], [7.373, 7.088, 9.327], [3.352, 4.001, 3.841], [10.479, 5.549, 7.708]], "In": [[0.439, 2.255, 0.272], [0.154, 0.479, 7.73], [4.212, 8.645, 6.051], [7.71, 5.792, 6.126], [1.971, 10.227, 10.532], [5.602, 4.759, 0.763]], "O": [[6.068, 4.823, 7.087], [9.209, 6.589, 9.83], [2.996, 7.817, 2.521], [6.282, 10.548, 8.276], [0.711, 5.516, 9.24], [5.012, 2.315, 7.995], [3.877, 9.101, 0.102], [7.508, 2.269, 7.547], [8.361, 8.244, 2.164], [2.407, 9.266, 4.945], [3.303, 10.757, 8.91], [10.632, 9.737, 6.358], [8.915, 10.64, 7.943], [4.626, 6.702, 5.481], [7.092, 4.538, 2.214], [9.718, 5.294, 2.277], [6.281, 10.356, 2.077], [9.874, 6.041, 5.064], [4.277, 3.67, 10.241], [9.127, 10.581, 2.969], [0.626, 6.951, 1.077], [4.344, 10.72, 6.037], [1.83, 1.151, 6.453], [3.128, 6.342, 10.584], [3.217, 3.842, 5.805], [1.828, 5.172, 3.585], [7.034, 10.218, 5.616], [5.49, 6.997, 1.696], [8.885, 4.681, 7.481], [5.302, 2.418, 2.123], [4.578, 8.334, 8.197], [8.001, 3.859, 4.98], [6.679, 8.677, 10.051], [10.406, 7.408, 7.451], [8.72, 8.477, 4.775], [2.93, 2.217, 3.685], [2.23, 2.891, 8.691], [2.386, 7.634, 6.878], [7.679, 7.594, 7.467], [0.058, 3.051, 4.958], [6.809, 3.036, 10.586], [0.419, 0.661, 9.758], [6.477, 5.524, 9.723], [9.498, 9.204, 10.163], [10.595, 2.555, 7.627], [3.862, 4.874, 2.116], [9.173, 1.099, 5.456], [3.437, 5.535, 8.127], [0.727, 9.833, 1.333], [1.393, 8.514, 9.381], [3.434, 10.44, 2.76], [0.389, 7.887, 3.861], [7.918, 2.122, 2.606], [5.74, 1.861, 4.948], [1.03, 0.261, 3.843], [2.533, 1.496, 0.392], [7.371, 6.41, 4.209], [9.552, 3.675, 0.058], [0.935, 4.993, 6.491], [5.145, 4.571, 4.281], [8.292, 0.565, 0.262], [10.461, 2.483, 2.192], [5.255, 0.636, 10.583], [5.544, 8.592, 3.852], [1.419, 4.277, 0.597]], "Sn": [[4.724, 8.955, 1.92], [7.449, 9.613, 3.596], [7.873, 10.244, 9.566], [2.854, 0.545, 4.819], [8.569, 9.266, 6.553], [9.218, 6.961, 3.396], [0.802, 8.118, 5.848], [6.531, 3.167, 3.728], [6.476, 3.651, 8.704], [6.028, 0.971, 6.668], [10.145, 1.299, 3.746], [2.311, 6.082, 1.719], [10.424, 5.458, 0.255], [6.65, 1.381, 1.044], [9.043, 2.862, 6.372], [5.51, 6.485, 3.62], [1.624, 9.28, 2.985], [3.84, 1.756, 9.557], [2.56, 4.585, 9.716], [2.961, 7.403, 8.819], [1.578, 3.096, 6.747]], "Zn": [[3.594, 1.503, 1.993], [9.558, 9.662, 1.265]]}}, "run_times": ["melt and quench on the learned potential PET-MAD-S 1.6 (with VASP's single points, to correct its pressure), 6 runs (99 to 102 atoms): 2,363 to 3,587 s each on 16 vCPUs (AMD EPYC, Intel Xeon).", "r²SCAN+rVV10 relaxation in VASP, 6 runs (99 to 102 atoms): 601 to 9,555 s each on 16 vCPUs (AMD EPYC, Intel Xeon).", "r²SCAN response to a field in VASP, 4 runs (99 to 102 atoms): 1,416 to 2,306 s each on 16 vCPUs (AMD EPYC, Intel Xeon).", "r²SCAN+rVV10 force constants in VASP, 4 runs (99 to 102 atoms): 1,163 to 2,290 s each on 16 vCPUs (AMD EPYC, Intel Xeon).", "r²SCAN+rVV10 elastic constants in VASP, 6 runs (99 to 102 atoms): 1,690 to 3,308 s each on 16 vCPUs (AMD EPYC, Intel Xeon).", "HSE06 levels in VASP, 4 runs (99 to 102 atoms): 237 to 337 s each on 16 vCPUs (AMD EPYC, Intel Xeon).", "r²SCAN optical spectrum in VASP, 4 runs (99 to 102 atoms): 1,377 to 3,031 s each on 16 vCPUs (AMD EPYC, Intel Xeon)."]}